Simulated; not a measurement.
{"title": "HF replacing H on (*Ge)(*GeH)₂GeH, with H₂O as the proton's relay, on Ge(110), with one H on each top Ge atom", "sort": "exchange of an end group", "process": "chemical etching, by neutral molecules or atoms in a vacuum, with no ions, light or solvent", "equation": "(*Ge)(*GeH)₂GeH + HF(g) + H₂O(g) → (*Ge)(*GeH)₂GeF + H₂(g) + H₂O(g)", "notation": "A star marks an atom that is bound to the rest of the solid, a dot a dangling bond, and (g) one molecule or atom in the gas.", "surface": "Ge(110), with one H on each top Ge atom.", "molecules": ["HF, hydrogen fluoride", "H₂O, water"], "series": [{"series": "A molecule breaks one of a surface atom's bonds (the proton's relay: H₂O; the surface: Ge(110), with one H on each top Ge atom; the site: 1; the bond: to H; the atom's end groups: H; the atom's bonds to the solid: 3)", "what_changes": "the etchant", "here": "HF"}, {"series": "A molecule breaks one of a surface atom's bonds (the etchant: HF; the surface: Ge(110), with one H on each top Ge atom; the site: 1; the bond: to H; the atom's end groups: H; the atom's bonds to the solid: 3)", "what_changes": "the proton's relay", "here": "H₂O"}, {"series": "A molecule breaks one of a surface atom's bonds (the etchant: HF; the proton's relay: H₂O; the atom's end groups: H; the atom's bonds to the solid: 3; the kind of bond: an end group's)", "what_changes": "the surface and its site", "here": "Ge(110), with one H on each top Ge atom; site 1; (*Ge)(*GeH)₂GeH; bond to H"}], "method": {"slab": "The slab was cut from the bulk crystal, with 5 atomic layers and an H-capped back. The lowest layer and its H are held. For this record DFT relaxed all but the 24 held atoms of the slab's 84 (Ge₆₀H₂₄), in a periodic cell of 12.00 by 11.31 Å at 90° (1.36 nm²) that is 25 Å high. The cell's sides and the held atoms' places were set beforehand, with our DFT code, another plane-wave PAW code.", "dft": "Plane-wave PAW DFT in VASP 6.6.1, with a cutoff of 500 eV, a 2×2 mesh of k-points shifted from Γ by 0.5 and 0.5 of a step, Gaussian smearing of 0.01 eV and a dipole correction. Each gas is one molecule in a box, at the same cutoff. The PAW datasets are VASP's F_GW_new, Ge_GW, Ge_d, H_GW and O_GW_new, whose projectors are applied in real space on slabs. Of an element's two, the one with the d shell as valence is for its atoms in the bonds that the search named, those that leave, those bound to N, O or F before the step, and a gas's. Structures were converged on r²SCAN+rVV10's own forces, to 0.03 eV/Å unless a doubt says otherwise, by our optimiser, in which a learned potential only chooses the next point. Each energy is then a single point from a fresh start, with its total moment held at a whole number. Where a closed shell on a slab had orbitals that polarise easily, or a narrow gap, a start with opposed moments was tried too, and a triplet if that won, if the gap was narrow or, in r²SCAN+rVV10, if one atom had filled and empty levels close together. A molecule with a small gap was tried at other total moments. Other methods began from r²SCAN+rVV10's moments, and on a slab kept an open shell's total. The lowest state is given, and that search can miss a lower one. The values in HSE06-D3(BJ), rev-vdW-DF2 and RPBE are such single points on r²SCAN+rVV10's structures, and not those methods' own minima or saddles. RPBE has no dispersion term, so can put a state that dispersion binds, as it does a large adsorbed molecule, far too high. Short launches in RPBE start each run, seed its spins, and print the charges of r²SCAN+rVV10's orbitals, which they then hold still. Their energies and forces, of which VASP can warn, aren't used. HSE06's exact exchange is on VASP's coarser grid (PRECFOCK = Fast), which by an estimate puts about 1% of such cases off by 0.02 to 0.05 eV, or over 10% of a small value.", "search": "Paths were searched with the potential PET-MAD (PET-MAD-S 1.6, learned from r²SCAN without spin), with D3(BJ) added. From 1 choice of reacting atoms it relaxed 179 poses with the bonds half made, tried to climb from 26 of them to saddles, and drove the bonds from 16 other starts, and found 42 paths, repeats included. 5 of the lowest paths were then tried in DFT. The record gives one that runs downhill from the gas if there is one, and otherwise the lowest, preferring those without side reactions. Each saddle has a negative curvature in DFT, and was followed down on both sides. A lower path, or another reaction altogether, may exist. Any barrier between the gas and the path's start wasn't searched for in DFT. Beside those counts, a second search from 40 new starts, with another learned potential, offered DFT two further paths. The lowest product was also sought by a second search, from new starts.", "clusters": "A value “on a cluster” is the slab's in HSE06-D3(BJ), plus the named method's less HSE06-D3(BJ)'s on H13FGe4O, which is cut from each structure around the reacting atoms, with H on its 7 cut bonds. A gas is its own cluster. Those runs are PySCF's, all-electron and scalar-relativistic (X2C), with density fitting and no counterpoise correction. The functionals are in x2c-TZVPPall with added diffuse functions, and the VV10 and rVV10 terms are evaluated on densities that were converged without them. CCSD(T) is on restricted Hartree–Fock orbitals in x2c-TZVPPall, with a frozen core, and without the empty natural orbitals that MP2 and HSE06 hardly fill. MP2 adds those orbitals and the step to x2c-QZVPPall with diffuse functions, without extrapolating. Whatever the cluster leaves out, such as most of a molecule's binding by dispersion, stays the hybrid's. As a test of the cut, the change from r²SCAN+rVV10 to HSE06-D3(BJ) in the barrier differs by 0.04 eV between cluster and slab, or 3% of that value. In six steps of deposition, ωB97M-V's values on a cluster lay a mean 0.07 eV (6%) from its values on the whole slab in our DFT code, mostly binding more, and 0.19 eV (25%) for one adsorption.", "zero_point_terms": "They are harmonic, from the vibrations of 12 atoms at and around the reacting bonds, with all the others held. DFT's are from central differences of 0.03 Å, which soften the turning of an X–H, so that a free H₂'s or HF's reads up to about 200i cm⁻¹. "}, "known_errors": ["Where 17 saddles from the same search were set against experiments, mostly for small molecules on silicon and metals, r²SCAN+rVV10's energy from the gas was off by 0.38 eV on average (70% of their mean size), and too low in 16. Against seven measured activation energies of eliminations from silanes, halodisilanes and germanes in the gas, r²SCAN+rVV10 with zero-point terms was off by 0.18 eV on average (8%), and missed our mark on the changes between like reactions (0.28 eV off, or about 100% of their mean size). On those molecules ωB97M-V (7%) and CCSD(T) (5%) met our marks. The highest step of one atom's removal didn't predict the measured activation energies of eight whole etches of Si and SiO₂, and missed our mark. Three of those, all by halogens or their atoms, had a stage for which no path to a stable product was found, and the other five were off by 0.8 eV on average (about 80%). These checks, and any counts of repeated searches, are from calculations in our DFT code, another code. The quickest 26 of 28 steps that were searched afresh in both codes had the same sort of outcome, though in one a search found only a part of the path. Their r²SCAN+rVV10 barriers and other energies differed by a mean 0.018 eV (under 2%), and by at most 0.05 eV but for two reaction energies (0.13 and 0.28 eV), whose searches probably found different products. The other 2 weren't compared.", "In a random 44 steps with a whole barrier, a harder search from another seed moved that by a mean 0.04 eV (3%), and lowered no highest saddle by over 0.05 eV, but in two it found only a barrier 0.3 or 0.5 eV (5 or 48%) higher. Of eight with a partial or stray path, it lowered one by 1.05 eV (75% of those barriers' mean). Of 11 with no barrier, it gave a saddle in one. ", "Energies are electronic ones, extrapolated to no smearing, with no zero-point, thermal or entropy terms and no spin–orbit coupling. They hold for this slab and coverage, and the slab's size wasn't varied for this case."], "reacting_bonds": {"mechanism_searched": "The reacting Ge atom gains F, and the H atom from which it parts gains H. The proton goes by way of H₂O, which takes it and gives up one of its own.", "site_and_mechanism": "by a relay", "bonds_to_form": ["Ge49–F85", "O87–H86", "H73–H88"], "bonds_to_break": ["F85–H86", "O87–H88", "Ge49–H73"]}, "outcome": "One saddle was found on the path.", "values": [{"quantity": "barrier", "definition": "The energy of the saddle less that of the path's start.", "eV": {"r²SCAN+rVV10": 1.42, "CCSD(T) on a cluster": 2.03, "HSE06-D3(BJ)": 1.69, "rev-vdW-DF2": 1.35, "RPBE": 1.75, "ωB97M-V on a cluster": 1.83}, "agreement": "The slab's 3 methods with dispersion span 0.34 eV, or 24% of r²SCAN+rVV10's value.", "zero_point_term_to_add_eV": {"r²SCAN+rVV10": -0.09}}, {"quantity": "saddle's energy from the gas", "definition": "The energy of the saddle less that of the reactants apart. It's negative where the saddle lies below the gas's level.", "eV": {"r²SCAN+rVV10": 0.73, "CCSD(T) on a cluster": 1.44, "HSE06-D3(BJ)": 1.04, "rev-vdW-DF2": 0.72, "RPBE": 1.49, "ωB97M-V on a cluster": 1.21}, "agreement": "The slab's 3 methods with dispersion agree on the sign, and span 0.32 eV, or 44% of r²SCAN+rVV10's value. RPBE, without dispersion, has the same sign as r²SCAN+rVV10.", "zero_point_term_to_add_eV": {"r²SCAN+rVV10": 0.04}}, {"quantity": "reverse barrier", "definition": "The energy of the saddle less that of the path's end.", "eV": {"r²SCAN+rVV10": 1.52, "CCSD(T) on a cluster": 2.03, "HSE06-D3(BJ)": 1.63, "rev-vdW-DF2": 1.51, "RPBE": 1.87, "ωB97M-V on a cluster": 1.86}, "agreement": "The slab's 3 methods with dispersion span 0.12 eV, or 8% of r²SCAN+rVV10's value.", "zero_point_term_to_add_eV": {"r²SCAN+rVV10": 0.08}}, {"quantity": "adsorption energy", "definition": "The energy of the path's start less that of the reactants apart. It's negative where the gas binds, before it reacts. Only places near the reacting sites were searched.", "eV": {"r²SCAN+rVV10": -0.69, "CCSD(T) on a cluster": -0.58, "HSE06-D3(BJ)": -0.65, "rev-vdW-DF2": -0.63, "RPBE": -0.26, "ωB97M-V on a cluster": -0.62}, "agreement": "The slab's 3 methods with dispersion agree on the sign, and span 0.06 eV, or 9% of r²SCAN+rVV10's value. RPBE, without dispersion, has the same sign as r²SCAN+rVV10.", "zero_point_term_to_add_eV": {"r²SCAN+rVV10": 0.14}}, {"quantity": "reaction energy", "definition": "The energy of the products apart less that of the reactants apart. It's negative where the step releases energy. The surface after was relaxed from this path's end, and may not be in its lowest form.", "eV": {"r²SCAN+rVV10": -0.42, "CCSD(T) on a cluster": -0.25, "HSE06-D3(BJ)": -0.23, "rev-vdW-DF2": -0.44, "RPBE": -0.34, "ωB97M-V on a cluster": -0.32}, "agreement": "The slab's 3 methods with dispersion agree on the sign, and span 0.21 eV, or 50% of r²SCAN+rVV10's value. RPBE, without dispersion, has the same sign as r²SCAN+rVV10.", "zero_point_term_to_add_eV": {"r²SCAN+rVV10": -0.13}}, {"quantity": "reaction energy before anything leaves", "definition": "The energy of the path's end less that of the reactants apart.", "eV": {"r²SCAN+rVV10": -0.79, "CCSD(T) on a cluster": -0.58, "HSE06-D3(BJ)": -0.59, "rev-vdW-DF2": -0.79, "RPBE": -0.38, "ωB97M-V on a cluster": -0.66}, "agreement": "The slab's 3 methods with dispersion agree on the sign, and span 0.20 eV, or 25% of r²SCAN+rVV10's value. RPBE, without dispersion, has the same sign as r²SCAN+rVV10.", "zero_point_term_to_add_eV": {"r²SCAN+rVV10": -0.03}}, {"quantity": "desorption energy of what leaves", "definition": "The energy of the products apart less that of the path's end. It includes the surface's relaxation afterwards, and no barrier to it was searched for.", "eV": {"r²SCAN+rVV10": 0.37, "CCSD(T) on a cluster": 0.34, "HSE06-D3(BJ)": 0.35, "rev-vdW-DF2": 0.35, "RPBE": 0.04, "ωB97M-V on a cluster": 0.34}, "agreement": "The slab's 3 methods with dispersion agree on the sign, and span 0.02 eV, or 5% of r²SCAN+rVV10's value. RPBE, without dispersion, has the same sign as r²SCAN+rVV10.", "zero_point_term_to_add_eV": {"r²SCAN+rVV10": -0.1}}], "rate_constants": {"about": "log₁₀ of rates in s⁻¹ over one saddle at one site, by harmonic transition-state theory. Each takes its method's energies, and r²SCAN+rVV10's quantum vibrations of the atoms that the zero-point terms cover, with those under 50 cm⁻¹ raised to that. The spread is that of the methods with dispersion. It isn't the whole error, since tunnelling, other paths, anharmonic motion and the other atoms' entropy are left out. None is given where a barrier is too low for the theory, or from a molecule that the method binds by under 3kT. They haven't been checked against measurements, and aren't rates of growth or etching.", "tables": [{"of": "From the path's start over the saddle. The molecule can desorb instead, so this doesn't rank gases by how readily they react.", "rates": [{"celsius": 25, "log10_per_second": {"r²SCAN+rVV10": -11.0, "CCSD(T) on a cluster": -21.2, "HSE06-D3(BJ)": -15.5, "rev-vdW-DF2": -9.8, "RPBE": -16.5, "ωB97M-V on a cluster": -17.9}, "spread_in_decades": 11.4}, {"celsius": 250, "log10_per_second": {"r²SCAN+rVV10": -1.7, "CCSD(T) on a cluster": -7.5, "HSE06-D3(BJ)": -4.2, "rev-vdW-DF2": -0.9, "RPBE": null, "ωB97M-V on a cluster": -5.6}, "spread_in_decades": 6.6}, {"celsius": 600, "log10_per_second": {"r²SCAN+rVV10": 3.3, "CCSD(T) on a cluster": -0.2, "HSE06-D3(BJ)": 1.8, "rev-vdW-DF2": 3.7, "RPBE": null, "ωB97M-V on a cluster": 0.9}, "spread_in_decades": 3.9}]}, {"of": "Backwards from the path's end over the saddle. The molecule can desorb instead, so this doesn't rank gases by how readily they react.", "rates": [{"celsius": 25, "log10_per_second": {"r²SCAN+rVV10": -16.9, "CCSD(T) on a cluster": -25.4, "HSE06-D3(BJ)": -18.7, "rev-vdW-DF2": -16.7, "RPBE": null, "ωB97M-V on a cluster": -22.7}, "spread_in_decades": 8.7}, {"celsius": 250, "log10_per_second": {"r²SCAN+rVV10": -6.2, "CCSD(T) on a cluster": -11.0, "HSE06-D3(BJ)": -7.2, "rev-vdW-DF2": -6.0, "RPBE": null, "ωB97M-V on a cluster": -9.5}, "spread_in_decades": 5.0}, {"celsius": 600, "log10_per_second": {"r²SCAN+rVV10": -0.7, "CCSD(T) on a cluster": -3.6, "HSE06-D3(BJ)": -1.3, "rev-vdW-DF2": -0.6, "RPBE": null, "ωB97M-V on a cluster": -2.6}, "spread_in_decades": 3.0}]}]}, "notes": ["A separate search over sites and conformers found no product of this equation alone that lies more than 0.05 eV below this path's."], "states": {"about": "All of these are r²SCAN+rVV10's, unless a key names another method. An atom's number is its place in the cell, and a bonded neighbour is any atom within about 1.3 times the sum of the covalent radii, which at a saddle can be a mere contact. Energies count from the surface before the step, with any arriving gas far away. An imaginary wavenumber is from DFT's curvature along a direction that the optimiser's model gave, so its size is roughly a lower limit. Stiff vibrations are the harmonic ones above 1300 cm⁻¹, of the atoms around the reacting bonds alone. A slab's gap and edges are those of the whole thin slab at its k-points, surface states and underside included, so they aren't the material's own. Those points omit Γ, so they can overstate even the slab's gap, and serve only to compare states. Where a molecule has no bound empty level, its LUMO is a state of its box. The dipole is the whole cell's, and is positive where its positive end is on top. Bader's charges are left out where their basins were doubtful, and on a slab with covalent bonds between like atoms, where their signs can mislead. Hirshfeld's are on another scale, and are usually several times smaller. ", "in_order": [{"state": "the surface before the step", "is": "a minimum", "lengths_Å": {"Ge49–H73": 1.54}, "stiff_vibrations_per_cm": [2040, 2063, 2066], "bonded_neighbours_Å": {"Ge49": "H73 1.54, Ge55 2.43, Ge57 2.43, Ge45 2.44", "H73": "Ge49 1.54"}, "hirshfeld_charges_e": {"Ge49": 0.06, "H73": -0.06}, "gap_eV": {"r²SCAN+rVV10": 2.13, "HSE06-D3(BJ)": 2.47}, "band_edges_from_the_vacuum_eV": {"r²SCAN+rVV10": {"highest_filled": -4.97, "lowest_empty": -2.84}, "HSE06-D3(BJ)": {"highest_filled": -5.13, "lowest_empty": -2.66}}, "dipole_e_Å": 0.0}, {"state": "the first arriving gas", "is": "a molecule of HF", "lengths_Å": {"F85–H86": 0.92}, "stiff_vibrations_per_cm": [4055], "bonded_neighbours_Å": {"F85": "H86 0.92", "H86": "F85 0.92"}, "hirshfeld_charges_e": {"F85": -0.22, "H86": 0.22}, "homo_lumo_gap_eV": {"r²SCAN+rVV10": 9.72, "HSE06-D3(BJ)": 10.73}}, {"state": "the second arriving gas", "is": "a molecule of H₂O", "lengths_Å": {"O87–H88": 0.96}, "stiff_vibrations_per_cm": [1629, 3778, 3882], "bonded_neighbours_Å": {"O87": "H88 0.96, H89 0.96", "H88": "O87 0.96"}, "hirshfeld_charges_e": {"O87": -0.31, "H88": 0.15}, "homo_lumo_gap_eV": {"r²SCAN+rVV10": 7.19, "HSE06-D3(BJ)": 7.95}}, {"state": "the path's start", "is": "a minimum", "energy_eV": -0.69, "lengths_Å": {"Ge49–F85": 3.73, "O87–H86": 1.63, "H73–H88": 2.42, "F85–H86": 0.95, "O87–H88": 0.97, "Ge49–H73": 1.54}, "stiff_vibrations_per_cm": [1626, 2065, 2075, 2079, 3364, 3683, 3825], "bonded_neighbours_Å": {"Ge49": "H73 1.54, Ge55 2.43, Ge57 2.43, Ge45 2.43", "H73": "Ge49 1.54", "F85": "H86 0.95", "H86": "F85 0.95", "O87": "H89 0.96, H88 0.97", "H88": "O87 0.97"}, "hirshfeld_charges_e": {"Ge49": 0.06, "H73": -0.06, "F85": -0.24, "H86": 0.12, "O87": -0.21, "H88": 0.14}, "gap_eV": {"r²SCAN+rVV10": 2.12, "HSE06-D3(BJ)": 2.47}, "dipole_e_Å": -0.16}, {"state": "the saddle", "is": "a saddle", "energy_eV": 0.73, "lengths_Å": {"Ge49–F85": 2.04, "O87–H86": 1.03, "H73–H88": 0.98, "F85–H86": 1.44, "O87–H88": 1.25, "Ge49–H73": 1.78}, "angles_deg": {"H86–F85–Ge49": 113, "H73–Ge49–F85": 77, "F85–H86–O87": 151, "H88–O87–H86": 86, "O87–H88–H73": 163, "Ge49–H73–H88": 129}, "imaginary_wavenumber_per_cm": 728, "stiff_vibrations_per_cm": [1330, 1514, 1593, 1803, 2046, 2060, 2684, 3711], "bonded_neighbours_Å": {"Ge49": "H73 1.78, F85 2.04, Ge45 2.45, Ge57 2.46, Ge55 2.48", "H73": "H88 0.98, Ge49 1.78", "F85": "Ge49 2.04", "H86": "O87 1.03", "O87": "H89 0.97, H86 1.03, H88 1.25", "H88": "H73 0.98, O87 1.25"}, "hirshfeld_charges_e": {"Ge49": 0.16, "H73": -0.08, "F85": -0.23, "H86": 0.12, "O87": -0.16, "H88": 0.07}, "gap_eV": {"r²SCAN+rVV10": 1.95, "HSE06-D3(BJ)": 2.31}, "dipole_e_Å": 0.04}, {"state": "the path's end", "is": "a minimum", "energy_eV": -0.79, "lengths_Å": {"Ge49–F85": 1.8, "O87–H86": 0.97, "H73–H88": 0.75, "F85–H86": 1.92, "O87–H88": 3.19, "Ge49–H73": 4.54}, "stiff_vibrations_per_cm": [1645, 2070, 2073, 3684, 3836, 4340], "bonded_neighbours_Å": {"Ge49": "F85 1.80, Ge45 2.44, Ge57 2.44, Ge55 2.44", "H73": "H88 0.75", "F85": "Ge49 1.80", "H86": "O87 0.97", "O87": "H89 0.96, H86 0.97", "H88": "H73 0.75"}, "hirshfeld_charges_e": {"Ge49": 0.18, "H73": -0.01, "F85": -0.22, "H86": 0.11, "O87": -0.29, "H88": -0.01}, "gap_eV": {"r²SCAN+rVV10": 2.11, "HSE06-D3(BJ)": 2.46}, "dipole_e_Å": -0.11}, {"state": "the surface after the step", "is": "a minimum", "lengths_Å": {"Ge49–F85": 1.78}, "stiff_vibrations_per_cm": [2071, 2075], "bonded_neighbours_Å": {"Ge49": "F85 1.78, Ge55 2.44, Ge57 2.44, Ge45 2.44", "F85": "Ge49 1.78"}, "hirshfeld_charges_e": {"Ge49": 0.18, "F85": -0.25}, "gap_eV": {"r²SCAN+rVV10": 2.13, "HSE06-D3(BJ)": 2.47}, "band_edges_from_the_vacuum_eV": {"r²SCAN+rVV10": {"highest_filled": -5.19, "lowest_empty": -3.05}, "HSE06-D3(BJ)": {"highest_filled": -5.36, "lowest_empty": -2.89}}, "dipole_e_Å": -0.17}, {"state": "the first leaving gas", "is": "a molecule of H₂", "lengths_Å": {"H73–H88": 0.74}, "stiff_vibrations_per_cm": [4376], "bonded_neighbours_Å": {"H73": "H88 0.74", "H88": "H73 0.74"}, "hirshfeld_charges_e": {"H73": 0.0, "H88": 0.0}, "homo_lumo_gap_eV": {"r²SCAN+rVV10": 10.86, "HSE06-D3(BJ)": 11.46}}, {"state": "the second leaving gas", "is": "a molecule of H₂O", "lengths_Å": {"O87–H86": 0.96}, "stiff_vibrations_per_cm": [1632, 3779, 3883], "bonded_neighbours_Å": {"H86": "O87 0.96", "O87": "H89 0.96, H86 0.96"}, "hirshfeld_charges_e": {"H86": 0.15, "O87": -0.31}, "homo_lumo_gap_eV": {"r²SCAN+rVV10": 7.2, "HSE06-D3(BJ)": 7.95}}]}, "structures": {"about": "Positions in Å of the reacting groups and the atoms that hold them, with the vacuum along +z. The minima and saddles are r²SCAN+rVV10's. The slab is periodic in its plane, so two bonded atoms may be printed a cell apart.", "the path's start": "Ge45 6.00 0.00 13.23; Ge49 5.99 1.41 15.21; Ge55 4.00 2.81 15.21; Ge57 8.00 2.78 15.25; H73 5.93 0.49 16.44; F85 7.94 0.23 18.15; H86 7.22 -0.39 18.27; O87 6.02 -1.48 18.45; H88 5.40 -1.50 17.70; H89 6.36 -2.37 18.52", "the saddle": "Ge45 5.99 -0.02 13.27; Ge49 6.03 1.41 15.26; Ge55 4.02 2.86 15.17; Ge57 8.01 2.86 15.25; H73 5.01 0.70 16.54; F85 7.32 0.17 16.25; H86 6.72 -0.51 17.36; O87 5.91 -0.71 17.98; H88 5.27 0.07 17.24; H89 5.59 -1.59 17.75", "the path's end": "Ge45 5.99 -0.04 13.20; Ge49 5.99 1.47 15.11; Ge55 3.96 2.82 15.23; Ge57 8.02 2.81 15.22; H73 3.85 0.52 19.01; F85 6.00 0.38 16.55; H86 6.11 -1.21 17.62; O87 6.13 -2.05 18.10; H88 4.33 0.56 18.43; H89 5.46 -1.95 18.78"}, "run_times": ["search for the step's paths with the learned potential PET-MAD and D3(BJ) (89 atoms): 1,389 s on 16 vCPUs (AMD EPYC).", "starts for a second search with the learned potential PET-MAD and D3(BJ) (89 atoms): 253 s on 8 vCPUs (AMD EPYC).", "searches for saddles and their ends with a learned potential, and not DFT (89 atoms): 80 s on one shared H100.", "single points on a second search's paths with the learned potential PET-MAD and D3(BJ) (89 atoms): 67 s on 4 vCPUs (AMD EPYC).", "search for the lowest product with the learned potential PET-MAD and D3(BJ), 2 runs (86 to 89 atoms): 96 to 118 s each on 16 vCPUs (AMD EPYC).", "first guesses at the step's saddles with the learned potential PET-MAD and D3(BJ) (86 atoms): 165 s on 16 vCPUs (AMD EPYC).", "relaxations with a learned potential, and not DFT (84 atoms): 10 s on one shared H100.", "checks of the proposed structures with the learned potential PET-MAD and D3(BJ) (86 atoms): 22 s on 8 vCPUs (AMD EPYC).", "single points of a molecule or a capped cluster in HSE06-D3(BJ), ωB97M-V, r²SCAN+rVV10, in a triple-zeta basis, in PySCF, 9 runs (2 to 19 atoms): 6 to 196 s each on 8 vCPUs (AMD EPYC, Intel Xeon).", "CCSD(T) of a molecule or a capped cluster in a triple-zeta basis, with MP2 in a quadruple-zeta one, in PySCF, 5 runs (14 to 19 atoms): 356 to 1,424 s each on 16 vCPUs (AMD EPYC, Intel Xeon).", "CCSD(T) of a molecule or a capped cluster in a triple-zeta basis, with MP2 in a quadruple-zeta one, in PySCF, 4 runs (2 to 3 atoms): 5 to 11 s each on 8 vCPUs (AMD EPYC, Intel Xeon)."]}